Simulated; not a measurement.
{"formula": "SiS2", "space_group": "P2_1/c", "property": "Seebeck coefficient against doping and temperature", "of": {"carriers": "electrons"}, "method": {"name": "Boltzmann equation at a constant relaxation time, on r²SCAN's bands with spin–orbit coupling", "program": "The DFT code and BoltzTraP2 26.3.1", "known_error": "In our only tests with gaps over 1 eV in r²SCAN, on three oxides and TiCoSb, whose gaps reach 2.2 eV, it fell short of all 14 measured coefficients, typically by a third. Our checks add no k-points between the lines that a note describes, so a value can occasionally be off by several times what they show, above all where many bands cross near an edge, as in a supercell."}, "notes": ["Each mass is that of one parabolic band with as many electrons and the same conductivity or Seebeck coefficient.", "The values without an axis are for grains of all orientations side by side. In so low a symmetry the axes are the conductivity's principal ones, which are found anew at each doping and temperature.", "While one sign of carrier conducts, the coefficient depends on how the relaxation time changes with energy, and not on its length. The second set of values has scattering in proportion to the density of states, which in doped crystals missed measurements by more, nearly always falling short, and sometimes had the wrong sign.", "The highest power factor is sought among the dopings of 10¹⁷ to 10²¹ per cm³ that give the coefficient the carriers' own sign, and leave the Fermi level within 0.5 eV of the gap.", "Doping only moves the Fermi level in the static crystal's bands, which is crude at 10²¹ per cm³. Phonon drag and polarons are left out, and whether the crystal can be so doped or so heated isn't calculated.", "The remaining notes are on the crystal's structure and ground state.", "The gap in r²SCAN is typically 20 to 30% too narrow, by our tests."], "caution": "The crystal's structure or ground state is in some doubt; see the notes after the results.", "structure": {"cell": {"a": 7.39, "b": 7.52, "c": 15.081, "beta": 101.89}, "sites": [["Si", "4e", 0.0591, 0.1406, 0.3365], ["Si", "4e", 0.1966, 0.1294, 0.6645], ["Si", "4e", 0.3653, 0.1295, 0.0009], ["S", "4e", 0.0863, 0.611, 0.9036], ["S", "4e", 0.0894, 0.1276, 0.921], ["S", "4e", 0.2242, 0.6228, 0.2308], ["S", "4e", 0.2554, 0.1409, 0.2495], ["S", "4e", 0.4054, 0.1372, 0.5843], ["S", "4e", 0.4143, 0.6184, 0.5713]], "relaxed_in": "r²SCAN", "starting_structure": "a calculated one from the Materials Project"}, "values": {"net_doping_per_cm3": [1e+18, 1e+19, 1e+20, 1e+21], "seebeck_coefficient_microvolt_per_K": {"300 K": [-542, -344, -154, -28], "600 K": [-615, -416, -221, -60], "900 K": [-657, -459, -262, -87]}, "seebeck_coefficient_with_scattering_by_density_of_states_microvolt_per_K": {"300 K": [-520, -323, -133, -11], "600 K": [-588, -390, -194, -29], "900 K": [-625, -426, -230, -47]}, "seebeck_coefficient_by_axis_microvolt_per_K": {"best conducting": {"300 K": [-541, -343, -153, -31], "600 K": [-615, -417, -222, -65], "900 K": [-660, -462, -266, -93]}, "second": {"300 K": [-539, -341, -151, -25], "600 K": [-612, -414, -219, -50], "900 K": [-652, -453, -256, -74]}, "third": {"300 K": [-575, -376, -175, -26], "600 K": [-624, -426, -225, -78], "900 K": [-666, -467, -270, -115]}}, "conductivity_over_relaxation_time_1e18_per_ohm_m_s": {"300 K": [0.028, 0.28, 2.8, 23], "600 K": [0.027, 0.27, 2.7, 23], "900 K": [0.026, 0.26, 2.5, 22]}, "conductivity_over_relaxation_time_by_axis_1e18_per_ohm_m_s": {"best conducting": {"300 K": [0.041, 0.41, 4.0, 35], "600 K": [0.039, 0.39, 3.9, 34], "900 K": [0.038, 0.37, 3.7, 32]}, "second": {"300 K": [0.038, 0.38, 3.7, 30], "600 K": [0.036, 0.36, 3.5, 28], "900 K": [0.033, 0.33, 3.3, 26]}, "third": {"300 K": [0.0061, 0.062, 0.71, 5.2], "600 K": [0.0069, 0.07, 0.71, 5.7], "900 K": [0.0068, 0.068, 0.68, 6.0]}}, "fermi_level_above_the_conduction_band_bottom_eV": {"300 K": [-0.11, -0.04, 0.03, 0.26], "600 K": [-0.26, -0.14, 0.0, 0.25], "900 K": [-0.43, -0.25, -0.06, 0.24]}, "conductivity_mass_in_electron_masses": {"300 K": [0.99, 0.99, 1.0, 1.2], "600 K": [1.0, 1.0, 1.0, 1.2], "900 K": [1.1, 1.1, 1.1, 1.3]}, "seebeck_mass_in_electron_masses": {"300 K": [1.5, 1.4, 1.4, 0.94], "600 K": [1.3, 1.3, 1.2, 1.0], "900 K": [1.2, 1.2, 1.2, 1.0]}, "highest_power_factor_over_relaxation_time_1e10_W_per_m_K2_s": {"300 K": 6.7, "600 K": 15, "900 K": 22}, "doping_at_that_power_factor_per_cm3": {"300 K": 1e+20, "600 K": 2e+20, "900 K": 3e+20}, "seebeck_coefficient_at_that_power_factor_microvolt_per_K": {"300 K": -154, "600 K": -162, "900 K": -165}, "gap_of_these_bands_eV": 3.18}, "ground_state": {"method": "r²SCAN", "program": "dft", "energy_above_hull_meV_per_atom": 18, "magnetic_order": "none"}, "notes_on_the_results": {"notes": ["The bands have a gap of 3.18 eV, against a gap of 3.18 eV without spin–orbit coupling.", "The sums count the calculated bands' states within 1.2 eV of the band edges, with BoltzTraP2's limit on the Fermi function's argument (fd._FD_XMAX) set to 60. For the second set, our script finds the mean squared velocity at each energy in bins of 0.005 meV, on up to eight randomly shifted k-meshes.", "BoltzTraP2 interpolated the bands from 534 k-points that symmetry leaves distinct, and misses further points near the edges by about 2 meV. The crystal's lattice planes lie up to 14.8 Å apart, so each k-point near a band edge was put on a line of 16 across the zone, at right angles to those planes. As a check, the sums were repeated with lines of half as many, and with a Fourier series that is smoother from one line to the next, each time with other random shifts. That changes the given tables of Seebeck coefficients and conductivities by 3% or less, with a coefficient's size taken as at least 86 μV/K and at most 500.", "The remaining notes are on the crystal's structure and ground state.", "The crystal lies 18 meV per atom above another structure of this formula, one built by analogy with a form of GeS₂, in space group P2_1/c too, whose strongest bonds, judged by their lengths, form layers.", "Another structure of this formula, a measured one (COD 1010272) in space group Ibam, whose strongest bonds, judged by their lengths, form chains, lies 16 meV per atom below the crystal."]}, "run_times": {"this_property": ["r²SCAN+SOC single point with band energies, 3 runs (36 atoms, 12 k-points): from 44 s (bands at 20 k-points) to 2.0 min (bands at 90 k-points) on 16 vCPUs (AMD EPYC), summing to 3.9 min.", "r²SCAN+SOC single point with band energies, 3 runs (36 atoms, 12 k-points): from 3.3 min (bands at 137 k-points) to 8.6 min (bands at 136 k-points) on 16 vCPUs (Intel Xeon), summing to 19 min.", "BoltzTraP2, band interpolation and Boltzmann transport, 3 runs (36 atoms, 34 bands): from 17 s (270 irreducible k-points) to 25 s (534 irreducible k-points) on 4 vCPUs (AMD EPYC), summing to 67 s.", "Together these used 6.2 vCPU-hours."]}}